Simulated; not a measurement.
{"formula": "PbZr3O8", "space_group": "I-42m", "property": "lattice thermal conductivity", "of": {"temperature_K": 600}, "method": {"name": "the phonons' Boltzmann equation with three-phonon, four-phonon and isotope scattering, and wave-like tunnelling between branches, on forces from r²SCAN", "program": "The DFT code, phono3py 4.13 and FourPhonon 1.3, with our own scripts for the force constants", "known_error": "In our tests near 300 K, some in PBEsol, crystals that were too anharmonic for this method or had imaginary modes came out at 0.3 to 4 times the measured value."}, "notes": ["The crystal is taken as perfectly ordered, and any mixing of its elements on one kind of site, as in a solid solution, would usually lower the conductivity, and greatly if their masses differ widely.", "An element's sites are numbered in the order in which the structure lists them.", "Wavevectors q are in the reciprocal axes of the conventional cell.", "The vibrations are calculated without spin–orbit coupling, which can shift them with such heavy atoms.", "The remaining notes are on the crystal's structure and ground state.", "The gap in r²SCAN is typically 20 to 30% too narrow, by our tests."], "caution": "Some of these results are doubtful; see the notes after them.", "values": {"conductivity_W_per_m_K": null}, "structure": {"cell": {"a": 5.143, "c": 10.653}, "sites": [["Pb", "2a", 0, 0, 0], ["Zr", "2b", 0, 0, 0.5], ["Zr", "4d", 0, 0.5, 0.25], ["O", "8i", 0.2284, 0.2284, 0.3429], ["O", "8i", 0.2474, 0.2474, 0.0982]], "relaxed_in": "r²SCAN", "starting_structure": "a guess, made by putting other elements into another crystal's structure, and relaxing or resizing it with learned potentials"}, "ground_state": {"method": "r²SCAN", "program": "dft", "energy_above_hull_meV_per_atom": 45, "magnetic_order": "none"}, "notes_on_the_results": {"notes": ["The conductivity isn't settled, since at 600 K the calculated widths of its phonons are on average 16.5% of their frequencies, counting none as over 100%, and we trust this perturbation theory only up to 8%. The fitted force constants give no imaginary phonon.", "The solution itself came to 1.59 W/(m K), as a mean over directions. That and the figures below may be far off, and count as no values. In our tests, crystals that were too anharmonic mostly came out at 0.4 to 0.9 times their measured conductivities, but CuI at 4 times. The force constants were fitted to the forces in 118 randomly displaced supercells, with Born charges found by perturbation theory with r²SCAN.", "By direction, the solution came to 1.68 W/(m K) in the plane of a and b, and 1.41 along c.", "The heat capacity is 3.28 MJ/(m³ K). In displacements as large as classical thermal motion's, the cubic forces are 19% of the harmonic ones. The strongest bonds set that figure, which says little of a loosely held atom. Over all the modes, most of which carry little heat, the phonons' widths are on average 16.5% of their frequencies. Four-phonon collisions make 27% of the scattering of those that carry the heat.", "Half of the heat is carried by phonons below 156 cm⁻¹, and nine tenths below 493, in a spectrum that reaches 703. Half is carried by free paths of over 0.46 nm, in modes that hold 11% of the heat capacity. Half is carried by phonons that are faster than 2.5 km/s, and half by those that live longer than 0.16 ps. These medians follow whichever modes still carry the heat, so more scattering can raise them.", "By frequency, in steps of 100 cm⁻¹ from zero, the shares of the heat are 35, 25, 13, 9, 9 and 6%, with 3% above 600. By branch, counted from the lowest at each wavevector, the first 6 carry 10, 15, 6, 6, 4 and 3%, and the other 30 together 56%.", "These are the 8 modes with the largest shares of the heat on this mesh of 810 wavevectors, each with its number of equivalent wavevectors, its frequency, speed and lifetime, and their joint share: branch 2 at q = (1/9, 0, 1/5), ×8, 35 cm⁻¹, 3.3 km/s, 2.1 ps, 1.7%; branch 1 at q = (2/9, 1/9, 1/5), ×16, 46 cm⁻¹, 2.9 km/s, 1.1 ps, 1.1%; branch 2 at q = (1/9, 0, 0), ×4, 14 cm⁻¹, 2.2 km/s, 4.4 ps, 1.0%; branch 2 at q = (2/9, 1/9, 1/5), ×16, 53 cm⁻¹, 2.9 km/s, 0.99 ps, 1.0%; branch 2 at q = (2/9, 0, 1/5), ×8, 47 cm⁻¹, 3.8 km/s, 1.2 ps, 1.0%; branch 4 at q = (1/9, 1/9, 1/5), ×8, 76 cm⁻¹, 4.9 km/s, 0.45 ps, 0.7%; branch 2 at q = (1/9, 1/9, 1/5), ×8, 39 cm⁻¹, 2.6 km/s, 1.6 ps, 0.7%; branch 2 at q = (1/3, 1/9, 1/5), ×16, 66 cm⁻¹, 3.2 km/s, 0.64 ps, 0.7%. The modes nearest Γ also stand for the longer waves that the mesh misses, so their shares, and those of the lowest frequencies, depend on the mesh. The four-phonon rates are sampled at random, so the lifetime and share of a mode that is scattered mostly that way can be far off.", "It would be 27% higher without four-phonon scattering, the same with one isotope of each element, and 1% lower by relaxation times, which treat every collision as resisting the flow. Tunnelling between modes gives 62% of it, or 0.98 W/(m K), which is left out of the shares of the heat above. In grains of 100 nm, whose walls scatter every phonon, it is 1.59 W/(m K), or 100% as much. Of the heat in those grains, tunnelling aside, half is carried below 158 cm⁻¹ and nine tenths below 494, and the lowest three branches carry 31%. With the bulk crystal's tunnelling, the conductivity within such a grain is 1.68 W/(m K) along a, 1.68 along b and 1.41 along c. Tunnelling isn't calculated again for the mean values without four-phonon scattering, with one isotope of each element and in grains, but is held at 0.98 W/(m K).", "By the fitted force constants, the lowest optical mode at Γ is 47 cm⁻¹, moving the atoms mostly along c, with 47% of its kinetic energy on Pb, 29% on Zr (27% on Zr1) and 24% on O (15% on O1); and the lowest mode of the waves that double the cell, at the zone-boundary point q = (0, 0, 1), is 33 cm⁻¹, moving the atoms mostly perpendicular to c, with 38% of its kinetic energy on Pb, 34% on O (20% on O1 and 14% on O2) and 28% on Zr (21% on Zr2). Under 40 cm⁻¹ the fit can be off by tens of cm⁻¹, and can hide a weak instability.", "At 600 K its phonons are strongly damped. Heat then also shifts their frequencies, which is left out, and can change the value by a third or more.", "A separate calculation of its harmonic spectrum, by frozen waves, found no imaginary mode at its own wavevectors."]}, "run_times": {"this_property": ["Drawing of randomly displaced supercells: 2 s on 4 vCPUs (AMD EPYC).", "r²SCAN single point, 24 runs (60 atoms): from 10 s (2×2×2 k-mesh) to 30 s (12 k-points) on 16 vCPUs (AMD EPYC), summing to 5.8 min.", "r²SCAN single point, 98 runs: from 12 s (36 atoms, 6 k-points) to 33 s (60 atoms, 6 k-points) on 4 vCPUs (AMD EPYC), summing to 34 min.", "r²SCAN DFPT permittivity and Born charges with their ground state (12 atoms, 147 k-points, further k-points of its own for the field's response): 9 s on 16 vCPUs (AMD EPYC).", "phono3py and FourPhonon, phonon Boltzmann transport with three-phonon scattering and randomly sampled four-phonon processes, after a fit of force constants to given forces (12 atoms, 810 three-phonon q-points): 4.4 min on 16 vCPUs (AMD EPYC).", "Together these used 5.0 vCPU-hours."]}}